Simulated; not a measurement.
{"step": "CH3CH2OH* → CH2CH2OH* + H*", "covered_by": "acac*, 4 in the cell, or 2.3 a nm²", "abbreviations": {"acac": "acetylacetonate, C5H7O2"}, "face": "Mo(110)", "about": "Part of a network of reactions for the thermal atomic layer deposition of Mo on itself. The slab was cut from the crystal at rev-vdW-DF2's lattice (a = 3.149 Å), and is 6.7 Å thick, with its lowest 50% of atoms held. In rev-vdW-DF2's tests of this slab with Cl, CO and an adatom, a finer k-mesh than the energies' moved an energy of adsorption by up to 0.03 eV (1.5%), a wider cell (where the site was the same) by 0.02 eV (0.8%), and more held layers by 0.02 eV (0.9%), where the percentages are of those energies' mean size. ", "method": "Plane-wave PAW DFT in our DFT code. rev-vdW-DF2 made the structures and vibrations, from starts that learned potentials proposed, and r²SCAN+rVV10, optB88-vdW and RPBE are single points on those structures. optB88-vdW is close kin to rev-vdW-DF2, so their agreement shows little. RPBE has no dispersion, so it binds large fragments too weakly, to the slab and to each other. A star marks what is adsorbed. Energies are electronic, with no zero-point energy unless they say so. PET-MAD ran with D3 dispersion. The slab is Mo100, with its lowest 50 atoms held, in a cell of 1.75 nm² by 25 Å, with a dipole correction. Its k-mesh is 2×2 shifted for structures and 3×3 for energies, which are extrapolated from a Gaussian smearing of 0.2 eV. Each energy had a search for lower electronic states. rev-vdW-DF2's also tested for a magnet, and the other methods have spin only where it found one. In a bond or a structure the slab's atoms are marked (s) and the layer's (l), and z is from the slab's highest atom under the layer alone. Atoms count as bonded within 1.22 times the sum of their covalent radii plus 0.1 Å, and hollows of different stacking aren't told apart. Wavenumbers are with the slab held still, so by the reduced mass the stretch of a bond to one of its atoms is too low, by up to about half where that atom is much the lighter. The layer is held still too, so the stretch of a heavy atom's bond to one of its light atoms can be several times too low. The layer's copies are spectators, and whatever the equation names is added to them. Every structure has that same count, which stay whole on the slab but are arranged anew, and its energy is taken against the layer alone, as its own search arranged it, which needn't be the lowest way. What is added can squeeze the spectators into the rest of a small cell, which can cost more than on a wide face at this coverage. Only a metal atom that is added, bare or in a complex, may bond to spectators, and not if one of its ligands is their like. Any other bond to one counts as another species, and so as another step. Whether such a layer would form, or last at a process's temperature, isn't tested here. Each reactant and product is at its lowest found, in a cell of its own with the whole layer.", "the_layer_alone_in_rev-vdW-DF2": {"copies_by_their_bonds": {"C to 1 Mo (×2); C to 2 Mo; O to 2 Mo (×2)": 3, "C to 2 Mo (×3); O to 2 Mo; O to 3 Mo": 1}}, "search": "The learned potential PET-MAD began 18 scans and 40 guesses with the bonds half made, tried tops in 64 further arrangements of the spectators, and refined the lowest. DFT tried 3 of its lowest paths, and a lower one may exist. Moves between sites, of the spectators too, are taken to be faster than the step.", "known_errors": ["Against 15 barriers of small molecules on Ru, Rh, Ir and NiAl, derived from measurements (three are those of functionals that match molecular beams, one of them RPBE), the mean absolute error was 0.41 eV (46% of the mean size) in rev-vdW-DF2, 0.50 (55%) in r²SCAN+rVV10, 0.35 (39%) in optB88-vdW and 0.16 (18%) in RPBE. On average rev-vdW-DF2 put the 7 from the gas 0.56 eV (77%) too low, the 5 splittings on the surface 0.29 eV (31%) too low and the 3 recombinations 0.28 eV (22%) too high. In rev-vdW-DF2, 29 differences between them of over 0.2 eV (0.87 on average) were 58% off, and 86% had the right sign. So rev-vdW-DF2 missed our pass mark (0.2 eV and 25%, with differences under 50% off and 85% right in sign). RPBE met it. Trends between faces are barely tested. No measured case had a halogen, a precursor or a large ligand, or was on Mo or a silicide.", "That check is of clean faces. Among spectators only two values were checked, water's binding among O on Ru and CO's barrier to burning among O on Rh (with 0.44 of a layer, against the measured 0.5), and the mean absolute error was 0.18 eV (20% of the mean size) in rev-vdW-DF2, 0.33 (37%) in r²SCAN+rVV10, 0.18 (21%) in optB88-vdW and 0.27 (30%) in RPBE. These are too few for a pass.", "A lower arrangement may exist. A fragment that is no step's reactant has seldom had such a start.", "Of 161 random states and tops on covered faces, a search twice as long from another seed found one lower by over 0.1 eV for 29 (18%), by 1.12 eV at most, and only a higher one for 25. It found one for 1 of the 2 that had none.", "In 14 random cases with no spin in the narrower cells, VASP's r²SCAN+rVV10 gave the saddles' heights over their two ends within 0.008 eV of this program's on average (1.0% of their mean size), and 0.04 eV at worst."], "outcome": "The top is a saddle that was converged on DFT's forces, with a negative curvature along its mode. DFT relaxations from its two sides gave the structures before and after it. Those could stop at 0.05 eV/Å, so either may be a shelf and no true minimum.", "top_above_the_reactants_eV": {"covered": {"rev-vdW-DF2": 0.81, "r²SCAN+rVV10": 0.9, "optB88-vdW": 0.84, "RPBE": 1.2, "range": "0.39 eV, 42% of their mean size (0.09 eV without RPBE)"}, "clean": {"rev-vdW-DF2": 0.63, "r²SCAN+rVV10": 0.64, "optB88-vdW": 0.71, "RPBE": 0.92}}, "top_above_the_free_molecule_eV": {"covered": {"rev-vdW-DF2": -0.11, "r²SCAN+rVV10": -0.26, "optB88-vdW": -0.07, "RPBE": 1.38, "range": "1.64 eV, 360% of their mean size (0.19 eV without RPBE)", "signs": "differ, but only by RPBE's"}, "clean": {"rev-vdW-DF2": -0.29, "r²SCAN+rVV10": -0.44, "optB88-vdW": -0.25, "RPBE": 0.78}}, "top_above_the_products_eV": {"covered": {"rev-vdW-DF2": 0.94, "r²SCAN+rVV10": 1.21, "optB88-vdW": 0.82, "RPBE": 0.84, "range": "0.39 eV, 41% of their mean size (0.39 eV without RPBE)"}, "clean": {"rev-vdW-DF2": 1.19, "r²SCAN+rVV10": 1.3, "optB88-vdW": 1.19, "RPBE": 1.1}}, "reaction_energy_eV": {"covered": {"rev-vdW-DF2": -0.13, "r²SCAN+rVV10": -0.31, "optB88-vdW": 0.03, "RPBE": 0.36, "range": "0.67 eV, 323% of their mean size (0.34 eV without RPBE)", "signs": "differ, but only by RPBE's"}, "clean": {"rev-vdW-DF2": -0.55, "r²SCAN+rVV10": -0.67, "optB88-vdW": -0.47, "RPBE": -0.18}}, "rise_of_the_top_from_the_clean_face_eV": {"rev-vdW-DF2": 0.18, "r²SCAN+rVV10": 0.19, "optB88-vdW": 0.18, "RPBE": 0.6, "range": "0.42 eV, 146% of their mean size (0.01 eV without RPBE)", "signs": "agree"}, "rates": {"about": "By transition-state theory, at kT/h over the highest in free energy of the top and the two sides, with no tunnelling, diffusion or count of equivalent paths. Where two fragments meet, a constant is per site, and is to be multiplied by both coverages. The adsorbate's atoms vibrate harmonically on a rigid slab, with imaginary modes and those under 50 cm⁻¹ raised to that, which understates the entropy of what is loosely bound. They leave out the layer's own vibrations and the entropy of its arrangements.", "°C": [200, 300, 400], "forward": {"rev-vdW-DF2_zero_point_change_to_the_top_eV": -0.15, "rev-vdW-DF2_prefactor_over_the_top_at_300_°C_per_s": "4.6e+11", "log10_rate_constant_per_s": {"rev-vdW-DF2": [4.7, 5.9, 6.8], "r²SCAN+rVV10": [3.7, 5.1, 6.1], "optB88-vdW": [4.3, 5.6, 6.5], "RPBE": [0.5, 2.4, 3.8], "range": [4.2, 3.5, 3.0], "range_without_RPBE": [1.0, 0.8, 0.7]}}, "backward": {"rev-vdW-DF2_zero_point_change_to_the_top_eV": 0.01, "rev-vdW-DF2_prefactor_over_the_top_at_300_°C_per_s": "6.4e+12", "log10_rate_constant_per_s": {"rev-vdW-DF2": [2.6, 4.4, 5.7], "r²SCAN+rVV10": [-0.3, 2.0, 3.7], "optB88-vdW": [4.0, 5.5, 6.6], "RPBE": [3.7, 5.3, 6.4], "range": [4.3, 3.5, 2.9], "range_without_RPBE": [4.3, 3.5, 2.9]}}, "from_the_gas": {"about": "Of an ideal gas that is trapped at every collision, and then either leaves or takes this step, on 15 sites a nm². It assumes a free way to where the path begins, which may be a ready hole in the layer, so the real chance may be orders of magnitude lower.", "collisions_per_site_and_s_at_10_Pa": [12000.0, 11000.0, 10000.0], "log10_chance_per_collision_if_the_way_in_is_free": {"rev-vdW-DF2": [-3.3, -3.6, -3.8], "r²SCAN+rVV10": [-1.8, -2.4, -2.7], "optB88-vdW": [-3.8, -4.0, -4.1], "RPBE": [-19.3, -16.8, -15.0], "range": [17.5, 14.4, 12.3], "range_without_RPBE": [2.0, 1.6, 1.4]}}}, "in_rev-vdW-DF2": {"apart": {"CH3CH2OH*": "O to 1 Mo", "CH2CH2OH*": "C to 2 Mo; H to 1 Mo; O to 1 Mo", "H*": "H to 3 Mo"}, "along_the_path": {"before": {"eV_against_the_top_on_the_structures_mesh": -0.71, "parting_C1–H4_Å": 1.11, "bonded": "O to 1 Mo"}, "top": {"eV_against_the_top_on_the_structures_mesh": 0.0, "parting_C1–H4_Å": 1.53, "bonded": "C to 1 Mo; H to 2 Mo; O to 1 Mo"}, "after": {"eV_against_the_top_on_the_structures_mesh": -0.54, "parting_C1–H4_Å": 2.31, "bonded": "C to 1 Mo; H to 3 Mo; O to 1 Mo"}}, "at_the_top": {"bonds_to_the_slab_Å": {"C1–Mo(s)": [2.43], "H4–Mo(s)": [1.83, 2.14], "O8–Mo(s)": [2.25]}, "own_bonds_Å": {"C1–H2": 1.1, "C1–H3": 1.1, "C1–C5": 1.51, "C5–H6": 1.11, "C5–H7": 1.1, "C5–O8": 1.46, "O8–H9": 1.0}, "bader_charge_e": -0.35, "bader_charges_e": {"C1": -0.25, "H2": 0.02, "H3": 0.08, "H4": -0.17, "C5": 0.45, "H6": 0.01, "H7": 0.02, "O8": -1.11, "H9": 0.6}, "work_function_eV": {"the_layer_alone": 3.74, "with_it": 3.56}, "wavenumbers_cm-1": "1048i 128 148 206 224 302 315 434 638 747 805 882 905 1007 1084 1112 1222 1331 1379 1396 1432 1608 2901 2927 2974 2987 3137", "to_the_nearest_spectators_Å": ["H9–O(l) 1.74", "H2–H(l) 2.14", "H7–H(l) 2.41"], "structure_Å": "C1 0.00 0.00 2.34; H2 -0.69 0.66 2.90; H3 -0.38 -1.03 2.44; H4 0.04 1.06 1.24; C5 1.39 0.15 2.92; H6 1.44 -0.19 3.97; H7 1.73 1.20 2.88; O8 2.40 -0.60 2.18; H9 2.21 -1.57 2.27; Mo(s) -0.17 -0.21 -0.07; Mo(s) -1.14 2.20 -0.13; Mo(s) 2.52 -0.26 -0.04; O(l) 2.00 -3.16 1.58; H(l) -2.76 0.12 2.89; H(l) 3.76 2.43 2.51"}}, "notes": ["Some of the clean face's values are from a cell of another width.", "In RPBE the reactant lies above the free molecule at this structure, so barriers and rates from that state mean little there."], "doubts": ["The barrier to getting through the layer from the gas has no estimate here, and may be what limits this step."], "run_times": ["a search for a fragment's layers with the learned potential PET-MAD (212 atoms): 4,289 s on 16 vCPUs (AMD EPYC).", "anneals by molecular dynamics, and relaxations with a learned potential, and not DFT (156 atoms): 136 s on one shared H100.", "relaxations with a learned potential, and not DFT (156 atoms): 3 s on one shared H100.", "rev-vdW-DF2 relaxation of a slab in our DFT code, 4 runs (156 atoms): 498 to 811 s each on 16 vCPUs (AMD EPYC).", "a run of our DFT code that needed more memory, 3 runs (156 to 165 atoms): 304 to 628 s each on 16 vCPUs (AMD EPYC, Intel Xeon).", "rev-vdW-DF2 single point on a slab in our DFT code, with a search for lower electronic states, 3 runs (156 to 165 atoms): 419 to 485 s each on 32 vCPUs (AMD EPYC).", "a search for a fragment's poses with the learned potential PET-MAD (109 atoms): 485 s on 16 vCPUs (AMD EPYC).", "a search for a step's saddles with the learned potential PET-MAD, 2 runs (109 to 165 atoms): 1,226 to 3,581 s each on 16 vCPUs (AMD EPYC, Intel Xeon).", "a search for a fragment's poses among spectators with the learned potential PET-MAD (165 atoms): 1,425 s on 16 vCPUs (Intel Xeon).", "rev-vdW-DF2 search for a saddle and its ends in our DFT code, with the learned potential PET-MAD choosing the steps (165 atoms): 2,445 s on 16 vCPUs (AMD EPYC).", "r²SCAN+rVV10 single point on a slab in our DFT code, with a search for lower electronic states, 2 runs (156 to 165 atoms): 256 to 420 s each on 16 vCPUs (AMD EPYC).", "optB88-vdW single point on a slab in our DFT code, with a search for lower electronic states, 2 runs (156 to 165 atoms): 121 to 179 s each on 16 vCPUs (AMD EPYC).", "RPBE single point on a slab in our DFT code, with a search for lower electronic states, 2 runs (156 to 165 atoms): 116 to 149 s each on 16 vCPUs (AMD EPYC).", "rev-vdW-DF2 single point on a slab in our DFT code, with a search for lower electronic states (156 atoms): 78 s on 16 vCPUs (AMD EPYC).", "rev-vdW-DF2 force constants of an adsorbate by finite differences in our DFT code, 2 runs (165 atoms): 1,535 to 3,957 s each on 16 vCPUs (Intel Xeon)."]}